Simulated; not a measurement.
{"fragment": "CO2", "formula": "CO2", "face": "Mo(321)", "about": "Part of a network of reactions for the thermal atomic layer deposition of Mo on itself. The slab was cut from the crystal at rev-vdW-DF2's lattice (a = 3.149 Å), and is 8.2 Å thick, with its lowest 45% of atoms held. It has narrow (110) terraces, between close-packed steps. In rev-vdW-DF2's tests of this slab with Cl, CO and an adatom, a finer k-mesh than the energies' moved an energy of adsorption by up to 0.02 eV (0.9%), a wider cell (where the site was the same) by 0.010 eV (0.5%), and more held layers by 0.007 eV (0.4%), where the percentages are of those energies' mean size.", "method": "Plane-wave PAW DFT. rev-vdW-DF2 made the structures and vibrations, from starts that learned potentials proposed, and r²SCAN+rVV10, optB88-vdW and RPBE are single points on those structures. optB88-vdW is close kin to rev-vdW-DF2, so their agreement shows little, and RPBE has no dispersion, so it binds large fragments too weakly. A star marks what is adsorbed. Each fragment is alone in its cell on a clean face, where a film that grows is crowded and rough. Energies are electronic, with no zero-point energy unless they say so. The slab is Mo66, with its lowest 30 atoms held, in a cell of 1.11 nm² by 22.5 Å, with a dipole correction. Its k-mesh is 2×2 shifted for structures and 3×3 for energies, which are extrapolated from a Gaussian smearing of 0.2 eV. Each energy had a search for lower electronic states. rev-vdW-DF2's also tested for a magnet, and the other methods have spin only where it found one. Free molecules and solids were relaxed in rev-vdW-DF2 too, in cells and meshes of their own, and each method has one cutoff for them and the slab. Atoms count as bonded within 1.22 times the sum of their covalent radii plus 0.1 Å, and hollows of different stacking aren't told apart. Wavenumbers are with the slab held still, so by the reduced mass the stretch of a bond to one of its atoms is too low, by up to about half where that atom is much the lighter.", "search": "The learned potential PET-MAD relaxed 112 starts, which were made by docking it at random sites. It then tried 64 changes to the lowest. Another learned potential relaxed 144 more starts. DFT relaxed 4 of the proposed structures.", "known_errors": ["Against 9 binding energies of H, O and small molecules on Ru, Rh and Ir, derived from measurements, the mean absolute error was 0.33 eV (29% of the mean size) in rev-vdW-DF2, 0.49 (43%) in r²SCAN+rVV10, 0.33 (29%) in optB88-vdW and 0.29 (25%) in RPBE. In rev-vdW-DF2, all of them were too strong. RPBE's error is mostly that of NH₃ and two alkanes, which it binds too weakly or not at all. In rev-vdW-DF2, 7 differences between them of over 0.2 eV (0.61 on average) were 25% off, and 100% had the right sign. So rev-vdW-DF2 missed our pass mark (0.2 eV and 25%, with differences under 50% off and 85% right in sign). Trends between faces are barely tested. No measured case had a halogen, a precursor or a large ligand, or was on Mo or a compound.", "A random 75 early fragments were searched again, about three times as hard and from another seed. In rev-vdW-DF2 that found a state over 0.1 eV lower (3% of a mean formation energy) in 6 of them, by at most 0.8 eV. The larger ones among them had had about 50 to 65 starts on PET-MAD, where later ones have 112."], "first_starts_that_became_something_else_on_PET-MAD": {"CO* + O*": 9}, "adsorption_energy_eV": {"reaction": "CO2(g) → CO2*", "rev-vdW-DF2": -2.07, "r²SCAN+rVV10": -2.34, "optB88-vdW": -2.05, "RPBE": -1.08, "range": "1.26 eV, 67% of their mean size (0.29 eV without RPBE)", "signs": "agree"}, "formation_energy_eV": {"reaction": "2 H2O(g) + CH4(g) → CO2* + 4 H2(g)", "rev-vdW-DF2": -0.09, "r²SCAN+rVV10": -0.02, "optB88-vdW": -0.18, "RPBE": 0.94, "range": "1.12 eV, 364% of their mean size (0.16 eV without RPBE)", "signs": "differ, but only by RPBE's"}, "desorption": {"about": "Whole, by detailed balance with an ideal gas, assuming that every collision sticks with no barrier, on 15 sites a nm². It may react sooner. The adsorbate's atoms vibrate harmonically on a rigid slab, with imaginary modes and those under 50 cm⁻¹ raised to that, which understates the entropy of what is loosely bound.", "°C": [200, 300, 400], "rev-vdW-DF2_zero_point_change_on_adsorbing_eV": -0.02, "free_energy_of_adsorption_at_10_Pa_eV": {"rev-vdW-DF2": [-0.91, -0.66, -0.42], "r²SCAN+rVV10": [-1.17, -0.93, -0.68], "optB88-vdW": [-0.88, -0.63, -0.39], "RPBE": [0.08, 0.33, 0.58]}, "log10_rate_constant_per_s": {"rev-vdW-DF2": [-5.6, -1.8, 0.9], "r²SCAN+rVV10": [-8.4, -4.1, -1.1], "optB88-vdW": [-5.3, -1.5, 1.1], "RPBE": [5.0, 7.0, 8.3], "range": [13.4, 11.1, 9.4], "range_without_RPBE": [3.1, 2.6, 2.2]}}, "in_rev-vdW-DF2": {"bonded": "O to 2 Mo (×2); C to 2 Mo", "bonds_to_the_slab_Å": {"O1–Mo(s)": [2.24, 2.25], "C2–Mo(s)": [2.08, 2.66], "O3–Mo(s)": [2.24, 2.3]}, "own_bonds_Å": {"O1–C2": 1.34, "C2–O3": 1.33}, "bader_charge_e": -1.4, "bader_charges_e": {"O1": -1.12, "C2": 0.85, "O3": -1.13}, "work_function_eV": {"clean": 4.45, "with_it": 4.62}, "d_band_centre_of_the_bonded_atoms_when_clean_eV": -0.19, "largest_move_of_a_slab_atom_Å": 0.12, "wavenumbers_cm-1": "170 202 206 316 352 458 671 1046 1140", "poses_and_their_eV_above_it_on_the_structures_mesh": [["O to 2 Mo (×2); C to 2 Mo", 0.0], ["O to 1 Mo; C to 3 Mo; O to 3 Mo", 0.27], ["O to 1 Mo (×2); C to 2 Mo", 0.39], ["O to 2 Mo (×2); C to 3 Mo", 0.5]], "structure_Å": "O1 0.00 0.00 1.32; C2 0.64 0.82 0.46; O3 1.49 1.72 0.94; Mo(s) -1.88 0.06 0.08; Mo(s) 0.21 -1.81 0.02; Mo(s) 0.14 0.84 -1.55; Mo(s) 3.08 1.34 -0.68; Mo(s) 1.15 3.28 -0.62"}, "run_times": ["a search for a fragment's poses with the learned potential PET-MAD (69 atoms): 437 s on 16 vCPUs (Intel Xeon).", "relaxations with a learned potential, and not DFT (69 atoms): 25 s on one shared H100.", "rev-vdW-DF2 relaxation of a slab, 5 runs (66 to 69 atoms): 29 to 140 s each on 16 vCPUs (AMD EPYC, Intel Xeon).", "rev-vdW-DF2 single point on a slab, with a search for lower electronic states, 3 runs (66 to 69 atoms): 15 to 253 s each on 16 vCPUs (AMD EPYC).", "r²SCAN+rVV10 single point on a slab, with a search for lower electronic states, 2 runs (66 to 69 atoms): 109 to 366 s each on 16 vCPUs (AMD EPYC, Intel Xeon).", "optB88-vdW single point on a slab, with a search for lower electronic states, 2 runs (66 to 69 atoms): 31 to 50 s each on 16 vCPUs (AMD EPYC).", "RPBE single point on a slab, with a search for lower electronic states, 2 runs (66 to 69 atoms): 29 to 64 s each on 16 vCPUs (AMD EPYC, Intel Xeon).", "rev-vdW-DF2 force constants of an adsorbate by finite differences in the DFT code (69 atoms): 231 s on 16 vCPUs (AMD EPYC)."]}